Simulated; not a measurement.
{"material": "amorphous Si₉₅Zr₅ oxynitride with 95% N", "nominal_atomic_percent": {"N": 54.68, "O": 2.88, "Si": 40.32, "Zr": 2.12}, "how_its_cells_were_made": "The learned potential PET-MAD-S 1.6 cooled 6 melts of about 99 atoms (starting temperature 3600 to 4300 K) at 80 to 94 K/ps, with its pressure corrected to DFT's, to 45% of their starting temperature, and then to 300 K in a few ps. VASP, in r²SCAN+rVV10 without spin, then relaxed each glass's atoms and volume at 0 K. Springs kept the hot anions from pairing. So fast a quench leaves more disorder than a real glass has, and the composition may really crystallise or unmix.", "cell": "Number 2 of 6. One cell's values scatter about the glass's.", "atoms_in_the_cell": {"N": 54, "O": 3, "Si": 40, "Zr": 2}, "structure": {"method": "A learned potential's quench, last relaxed in r²SCAN+rVV10 by our DFT code.", "cubic_cell_side_angstrom": 10.524, "positions_angstrom": {"N": [[3.41, 5.63, 7.29], [0.61, 7.01, 8.1], [4.43, 3.87, 5.53], [2.09, 6.61, 10.45], [8.73, 6.35, 2.59], [1.35, 2.74, 1.34], [9.96, 8.97, 2.32], [8.32, 8.46, 6.51], [4.09, 3.07, 2.56], [0.41, 4.86, 10.41], [2.32, 5.26, 2.27], [5.4, 7.59, 6.4], [4.29, 3.07, 8.22], [5.36, 1.43, 4.33], [2.6, 0.5, 2.5], [3.71, 6.51, 4.32], [2.41, 2.12, 4.58], [6.33, 8.18, 4.18], [8.64, 6.42, 8.03], [10.32, 2.37, 9.23], [2.44, 8.94, 9.39], [2.71, 8.56, 6.83], [9.32, 3.04, 1.33], [7.66, 10.42, 3.12], [4.0, 1.58, 0.34], [6.44, 2.29, 6.65], [7.87, 4.73, 5.68], [1.81, 3.36, 7.29], [6.63, 7.9, 1.55], [4.68, 7.74, 10.04], [6.43, 4.69, 8.04], [5.14, 10.06, 2.16], [8.71, 0.46, 0.65], [3.74, 0.74, 6.44], [7.62, 2.8, 9.76], [7.91, 2.53, 4.21], [0.06, 9.22, 7.35], [6.18, 10.3, 10.32], [8.32, 0.4, 8.41], [0.94, 1.21, 6.86], [3.84, 9.21, 4.4], [2.86, 4.08, 9.94], [9.13, 2.81, 7.11], [10.41, 1.08, 3.09], [6.53, 2.02, 1.76], [5.42, 3.95, 0.16], [6.56, 4.87, 2.47], [3.06, 8.19, 1.93], [7.47, 5.76, 10.49], [1.37, 10.09, 4.95], [10.43, 3.98, 3.56], [0.86, 6.8, 3.51], [6.53, 10.18, 6.27], [7.57, 8.46, 9.6]], "O": [[9.79, 7.25, 10.34], [1.9, 4.87, 5.03], [9.19, 0.33, 5.78]], "Si": [[2.92, 1.99, 1.65], [6.87, 1.4, 3.48], [2.03, 5.03, 0.6], [3.04, 8.0, 0.13], [6.07, 8.52, 0.01], [5.39, 0.71, 0.95], [2.58, 6.87, 2.94], [10.51, 2.67, 2.51], [4.74, 7.77, 4.77], [8.05, 2.07, 0.76], [1.51, 8.57, 8.06], [6.77, 4.35, 9.75], [1.16, 5.06, 3.6], [0.1, 3.23, 0.12], [4.08, 2.64, 4.23], [6.55, 9.12, 2.77], [7.26, 6.27, 1.67], [7.89, 2.93, 5.88], [5.45, 0.95, 6.0], [0.2, 10.43, 6.16], [3.37, 5.29, 5.56], [7.85, 10.15, 9.88], [7.68, 5.39, 7.18], [2.95, 4.23, 8.2], [10.01, 7.44, 2.75], [9.27, 10.43, 2.32], [2.94, 9.78, 5.71], [0.32, 2.6, 7.61], [1.48, 0.79, 3.77], [8.7, 2.08, 8.62], [8.14, 10.2, 6.85], [8.35, 6.96, 9.66], [5.39, 3.57, 7.06], [4.21, 3.03, 9.92], [9.69, 7.73, 7.35], [0.56, 6.43, 9.72], [6.74, 8.51, 5.83], [3.61, 9.64, 2.74], [5.58, 3.65, 1.83], [2.4, 1.94, 6.34]], "Zr": [[8.37, 4.56, 3.65], [4.07, 7.5, 7.99]]}}, "density": {"method": "The volume that VASP's r²SCAN+rVV10 gave after the learned potential's quench.", "known_error": "It was 4% from the measured density (root mean square) in 45 oxide glasses and dense films.", "g_per_cm3": 3.01}, "thermal_conductivity": {"method": "Calculated by the harmonic theory of Allen and Feldman, in r²SCAN+rVV10 without spin, by our plane-wave PAW DFT code. That relaxed the cell's atoms again at its volume, to 0.003 eV/Å, and found its force constants by perturbation theory, at 500 eV and Γ. They were interpolated to 4×4×4 wavevectors, with the long-ranged forces of the Born charges. A mode's diffusivity sums its couplings to the others by the heat flux, and we gave that sum's delta function a Gaussian's standard deviation of 1.9 meV, which is four spacings of the lower half of the modes. The modes have Bose–Einstein statistics, and the structure is frozen at every temperature. Anharmonicity, the long free paths of sound waves, any electrons' heat and a film's interfaces are left out.", "known_error": "It usually reads low, and it failed its check on films. For about 55 bulk oxide glasses at room temperature, it gave a median 0.8 of the measured value, and 0.65 to 1.1 for eight in ten. About a quarter of those were measured as diffusivities, which we multiplied by our own heat capacities. For 19 oxide and nitride films the median was 0.8 too, but that range was 0.5 to 1.6, and it predicted the changes between one laboratory's films no better than assuming none. In–Zn and In–Ga–Zn oxides read 0.45 to 0.75, and no oxide of Hf or Zr could be checked. Other temperatures are nearly unchecked, and the cold values can be much lower still, as Si₃N₄'s was at 100 K.", "cautions": ["Some of these results are doubtful; see the notes after them."], "at_300_k_w_per_m_k": 1.2, "along_x_y_and_z_at_300_k_w_per_m_k": [1.27, 1.14, 1.18], "by_temperature_w_per_m_k": {"100 K": 0.433, "150 K": 0.703, "200 K": 0.914, "250 K": 1.08, "300 K": 1.2, "400 K": 1.37, "500 K": 1.47, "600 K": 1.54}, "notes_on_the_results": {"cautions": ["In this cell, halving or doubling the Gaussian changes the value at 100 K by 12%."]}}, "dielectric_response": {"method": "Perturbation theory in r²SCAN+rVV10 by our DFT code, on a shifted 2×2×2 mesh, with the ions' part from the harmonic modes at Γ. One soft mode can dominate that part in a cell.", "known_error": "These weren't themselves checked against measurements. In 356 oxide cells both constants were a median 2% above those of a method in VASP, whose static constant erred by about 25% against measured oxides. That one was 1.6 to 1.8 times too high for five of nine films with much La or Zr, and only 0.4 to 0.6 of the four highest measured constants, those of Nb₂O₅, SrTa₂O₆, LaLuO₃ and a bismuth borate.", "electronic_dielectric_constant": 4.06, "static_dielectric_constant": 8.23, "mean_born_charges_e": {"N": -2.47, "O": -1.97, "Si": 3.26, "Zr": 4.5}}, "run_times": ["r²SCAN+rVV10 relaxation, perturbation theory with a field and Allen–Feldman sums in our DFT code (99 atoms): 381 s on 16 vCPUs (AMD EPYC)."]}